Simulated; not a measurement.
{"formula": "Ca2MnI6", "space_group": "R-3", "property": "one free layer's structure and bands, and the energy to peel it off the crystal", "method": {"name": "r²SCAN+U+rVV10 (U = 1.7 eV on Mn), with HSE06 for the gap that is marked so", "program": "dft", "known_error": "Layers with moments or a Hubbard U are all but untested against measurement, and in our tests of r²SCAN+rVV10 on others its exfoliation energies lay within the wide scatter of measurements for three crystals and 35% under the one measurement for a fourth, the gaps of 11 monolayers were on average a fifth narrower than tunnelling spectra give on a substrate (which itself narrows them), and the ionisation energies of three dichalcogenides were within 0.15 eV of the usual values on a substrate, so that with the narrow gaps their affinities came out 0.4 to 0.6 eV too large, while wide-gap BN's ionisation energy was 1.5 eV too small. Those tests were all without HSE06."}, "notes": ["The layer's gap and levels depend on the Hubbard U, and on the program: in our tests on three such layers, two programs' gaps differed by 0.03 to 0.5 eV.", "The layer's other figures leave out spin–orbit coupling.", "The free layer keeps the order of spins that it has within the crystal, though the crystal as a whole is antiferromagnetic, and no other was tried.", "The shortest contact between the crystal's layers is I–I.", "The layer was relaxed with about 14 Å of vacuum between its images, keeping its symmetry, and wasn't tested for distortions or unstable vibrations. Its cell is converged to about 0.3% by its stress, with any steps made between relaxations in fixed cells.", "The space group and the ground state are the bulk crystal's, as are the sizes of the errors in the later notes, though their warnings about the method hold for the layer too.", "The remaining notes are on the crystal's structure and ground state.", "In our tests on five chlorides and bromides, the gap in r²SCAN with a U was up to 1.5 eV too narrow.", "With spin–orbit coupling a gap in r²SCAN+U+rVV10 is usually too narrow, so it needn't be nearer the real one than the gap without.", "r²SCAN+U+rVV10 can choose the wrong magnetic order, or give one to a crystal that really has none."], "caution": "Some of these results are doubtful; see the notes after them.", "values": {"exfoliation_energy_meV_per_Å2": 11.1, "exfoliation_energy_meV_per_atom": 61, "layer_band_gap_eV": 3.69, "layer_gap_is_direct": false, "layer_least_direct_gap_within_one_spin_eV": 3.81, "layer_valence_top_at": "a point 0.4 of the way from Γ to K", "layer_conduction_bottom_at": "M", "layer_band_gap_hse06_eV": 4.27, "layer_band_gap_with_spin_orbit_eV": 3.54, "layer_ionisation_energy_eV": 6.71, "layer_electron_affinity_eV": 3.03, "layer_magnetic_order": "ferromagnetic", "layer_net_moment_μB_per_formula_unit": 5.0, "layer_thickness_between_outermost_nuclei_Å": 3.47, "layer_strain_when_freed_percent": 0.0, "layer_spacing_in_the_crystal_Å": 6.93, "shortest_contact_between_layers_Å": 4.23}, "structure": {"free_layer": {"layer_group_in_its_standard_setting": "p-31m", "cell": {"a": 7.559, "b": 7.559, "gamma": 120.0}, "columns": ["element", "x", "y", "height_Å", "moment_within_its_sphere_μB"], "atoms": [["Ca", 0.3333, 0.6667, 0.0, 0.0], ["Ca", 0.6667, 0.3333, 0.0, 0.0], ["Mn", 0.0, 0.0, 0.0, -4.65], ["I", 0.0, 0.6848, -1.736, -0.02], ["I", 0.3152, 0.3152, -1.736, -0.02], ["I", 0.6848, 0.0, -1.736, -0.02], ["I", 0.0, 0.3152, 1.736, -0.02], ["I", 0.3152, 0.0, 1.736, -0.02], ["I", 0.6848, 0.6848, 1.736, -0.02]], "relaxed_in": "r²SCAN+U+rVV10 (U = 1.7 eV on Mn)"}, "bulk_crystal": {"cell": {"a": 7.559, "c": 20.787}, "sites": [["Ca", "6c", 0, 0, 0.3322], ["Mn", "3a", 0, 0, 0], ["I", "18f", -0.0027, 0.314, 0.9166]], "relaxed_in": "r²SCAN+U+rVV10 (U = 1.7 eV on Mn)", "starting_structure": "a calculated one, made by putting other elements into a structure from the Materials Project or the Crystallography Open Database and relaxing it with the learned potential PET-OMat"}}, "ground_state": {"method": "r²SCAN+U+rVV10", "program": "dft", "energy_above_hull_meV_per_atom": 10, "magnetic_order": "antiferromagnetic", "kind_of_order_is_decided_in_this_method": false}, "notes_on_the_results": {"notes": ["The edges of the layer's gap belong to opposite spins.", "Where the edges lie is less sure than the gap, since other valleys may come close.", "In HSE06, by the DFT code, at the same positions and without spin–orbit coupling, the layer's gap is 4.27 eV. The crystal's gap in HSE06 is 4.21 eV.", "In the DFT code's r²SCAN+U+rVV10, the layer's gap is 3.54 eV with spin–orbit coupling and 3.69 eV without. The run with the coupling was started with the spins along the layer's normal.", "The remaining notes are on the crystal's structure and ground state.", "The magnetic order is undecided, since the lowest states are too close to rank with confidence. The spins lie 7.6 Å or more apart and hardly couple, so they would be paramagnetic at all but the lowest temperatures.", "The gap depends on the order: in r²SCAN+U+rVV10 and on the same k-points, another state, with a net moment of 5.0 μB per formula unit, has a gap that is 0.09 eV narrower.", "The ground state's band edges weren't searched for again with spin–orbit coupling, so its gap with that may be too wide."]}, "run_times": {"this_property": ["r²SCAN+U+rVV10 single point, 5 runs (18 atoms, 18 k-points, spin-polarised): 11 to 33 s each on 16 vCPUs, summing to 1.8 min.", "r²SCAN+U+rVV10 single point, 2 runs (9 atoms, 9 k-points, spin-polarised, cell with vacuum): 14 to 26 s each on 4 vCPUs.", "r²SCAN+U+rVV10 relaxation in a fixed cell, 2 runs (9 atoms, 9 k-points, spin-polarised, cell with vacuum, 4 steps): 10 to 13 s each on 16 vCPUs (AMD EPYC).", "r²SCAN+U+rVV10 single point with band energies, 5 runs (9 atoms, spin-polarised, cell with vacuum): from 15 s (9 k-points, bands at 31 k-points) to 50 s (9 k-points, bands at 50 k-points) on 16 vCPUs, summing to 2.4 min.", "r²SCAN+U+rVV10 single point with band energies, 6 runs (9 atoms, 9 k-points, bands at 6 k-points, spin-polarised, cell with vacuum): 23 to 47 s each on 4 vCPUs, summing to 4.1 min.", "HSE06 single point with band energies, 2 runs (bands at 3 k-points, spin-polarised): 61 s (18 atoms, 16 k-points) and 62 s (9 atoms, 12 k-points, cell with vacuum) on 32 vCPUs.", "r²SCAN+U+rVV10+SOC single point with band energies, 2 runs (9 atoms, 12 k-points, cell with vacuum): 16 s (with a search for the band edges over many further k-points) and 41 s (bands at 15 k-points) on 16 vCPUs.", "Together these used 2.9 vCPU-hours."]}}